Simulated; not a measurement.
{"title": "A matched pair for the selective deposition of Mo: MoO₂Cl₂, with SiMe₃(NMe₂) as the inhibitor, on hydroxylated Si and on HfO₂", "precursor": "MoO₂Cl₂ [dichlorodioxomolybdenum]", "inhibitor": "SiMe₃(NMe₂) [(dimethylamino)trimethylsilane]", "co-reactant": "H₂ [hydrogen]", "series": ["Selective deposition: MoO₂Cl₂ [dichlorodioxomolybdenum], after SiMe₃(NMe₂) [(dimethylamino)trimethylsilane], on two surfaces. The first is each member in turn, and the second is amorphous HfO₂ with 6.7 OH per nm²"], "method": "Plane-wave PAW DFT, on periodic slabs. Learned potentials quenched any glass and proposed the poses and paths, and r²SCAN+rVV10 refined the lowest, so it gives the structures, bond lengths and charges. The other functionals' energies are single points on those structures, with hybrids only where the slab has a gap. A lower pose or path may exist, and only a few sorts of first reaction were searched. On a layer those were up to three sorts at what is left of the surface, and one attack on the inhibitor.", "known_errors": "Such calculations failed our test of whether they predict a measured selectivity. A kinetic rule, which we fixed beforehand, turned their energies into a call of growth on one surface, on the other, or with no selectivity. It was right for 22 of 50 published cases (44%), where always saying “no selectivity” is right for 25. Of the 25 selective cases it got 6 and had 3 backwards, and it called 9 of the other 25 selective. Where all the functionals agreed it was right for 19 of 38. On 24 further cases it got 11, as does that same guess. This tests the slabs, the energies and that rule together, and says nothing of any one energy's accuracy. The simpler comparisons of rates that are given here weren't tested themselves, and neither they nor the methods' agreement should be read as a forecast of whether or where a film grows. Each surface is one small, ideal patch, which is taken to stay as it is. A rate is that of the most reactive site that was found, however scarce, so a face with few such sites can seem as reactive as one with many. Steps, grain boundaries, dirt, later reactions, the precursor's decomposition in the gas and the growth of nuclei are left out, so a ratio of first steps' rates isn't a film's selectivity. This method's transition states missed our check against measurements: r²SCAN+rVV10 put 18 of 19, mostly of small molecules on silicon and metals, lower against the gas than experiments do, and was off by 0.38 eV on average (76% of their mean size, or 3.7 decades in a rate at 250 °C), and rev-vdW-DF2 by 0.30 eV (59%). A second check judged r²SCAN+rVV10's mean errors by pass marks that we fixed beforehand. Its measurements are mostly of small molecules, and its desorptions mostly of weakly bound ones, near 200 K. The 55 free-energy barriers to desorption from metals were 22% off, mostly too high, which passes, but is no better than guessing one value for all (rev-vdW-DF2 was 30% off, mostly too low, and misses). Without Au and Ag r²SCAN+rVV10's error is 32%, which would miss. The 31 on bare oxides and graphite were 18% off, which passes (rev-vdW-DF2 was 29% off, and misses). The 20 prefactors of desorption were 1.5 decades off, mostly too high, which only just passes, but is no better than guessing one value for all. The 16 free-energy barriers to a first reaction on metals were 26% off, mostly too low, which misses (rev-vdW-DF2 was 26% off, mostly too low, and misses). The 14 free-energy barriers to a layer's decomposition on metals were 51% off, mostly too high, which misses, and is no better than guessing one value for all (rev-vdW-DF2 was 50% off, and misses). The worst was four times too high, in a perfect layer that left its fragments no free site, and 3 more layers gave no value. The 10 chances that a precursor reacts at a collision were 4.2 decades off, too high in 8, which misses, and is no better than guessing one value for all (rev-vdW-DF2 was 4.0 decades off, too high in 8, and misses). About half of those references are our estimates from the dose that saturates a face, whereas the calculation is for its best site. The 12 chances that H₂ or CH₄ reacts at a collision with a metal were 1.6 decades off, too high in 12, which passes (rev-vdW-DF2 was 1.0 decades off, too high in 10, and passes). The 43 full layers' densities were 27% off, which misses. On metals the outcome was right for 42 of 43 molecules that react on heating, and 18 of 27 that leave whole, which misses. Another 5 of its slowest cases hadn't ended. No rate was checked for a precursor of Mo, Ru or Hf, on a native oxide, or for any precursor on a layer.", "definitions": "Energies are electronic ones, in eV, with no zero-point term. A binding energy, a top and a reaction energy count from the surface and the molecule apart, and are negative where they lie lower. A reaction's top is its highest saddle, or what stands in for one, and its products may lie higher still. Its barrier is that top above the whole molecule's bound state, as it's given. No barrier was searched between that state and the gas or a path's start, so the desorption barrier is taken as the binding's size. A reaction's values are those of the site where its path was followed, and its product may lie lower at another. A table of the fastest reaction's rates takes each method's own fastest at each temperature. But on a layer each reaction's way in from the gas was followed too, and gives the top where it's the harder step. A layer's loss counts from the intact layer, with any co-reactant apart. It's that of one of the better-held molecules, so a weaker one may go sooner, and the last ones later. A method that has no value for it is given r²SCAN+rVV10's in the fates. Those and the uptakes are a freshly dosed layer's, before any co-reactant. A star marks what is bound to the surface, and ·H a molecule or ligand that has taken up a hydrogen.", "rates": {"about": "Rates are by transition-state theory, from each named method's energies on r²SCAN+rVV10's structures, with a value for each temperature. The spread is the range of the methods' logarithms. rev-vdW-DF2 and optB88-vdW are close kin, so their agreement shows little. Gases are ideal, with their translation, rigid rotation, symmetry number and spin. Calculated vibrations are r²SCAN+rVV10's harmonic ones, of the whole molecule and of the surface's light atoms that it engages. A small imaginary one counts as real, and any under 50 cm⁻¹ is raised to that. Vibrations from the clean face are r²SCAN+rVV10's harmonic ones for the same sort of state without the inhibitor, so they leave out any entropy that crowding takes. Estimated vibrations come from a rule of ours, which turns a gas's rigid motions into soft vibrations and is fitted to calculated ones, so their prefactors are only typical ones. On 919 calculated states, most of them outside that fit, it misses the free energy's thermal part by 12% on average (about 13-fold in a rate at 280 °C), and by far more with bulky ligands, so it's shifted to match a like calculated state where there is one. Every site is taken to cover 0.2 nm², to match the calculated one, to ignore its neighbours and to trap each molecule that strikes it while it's empty. Desorption follows from that by detailed balance. “At once” marks a constant over kT/h, about 10¹³ s⁻¹, where this theory fails and no spread is given. A reaction's rate is how fast an unreacted site is converted for good, if that were its only reaction. A product can fall back until its by-product leaves, or until a further step uses it up, which is assumed to take a second. Only the time that a site spends unreacted is counted, so a rate can exceed that step's. A layer's group that leaves as a molecule counts as lost only once it's in the gas. The rate includes the wait for a molecule, so it can't exceed the collisions, and methods that all reach that limit may still differ on the barrier. Tunnelling, other conformers and a weakly bound molecule's free gliding are left out, so the spread isn't the whole error. These are single steps on an ideal face, and not rates of growth.", "celsius": [250, 400, 550], "pressures_Pa": {"precursor": 10, "inhibitor": 100, "co-reactant": 100}}, "surfaces": {"hydroxylated Si": {"is": "Si(100)-(2×1), with one OH and one H on each dimer, and every OH on the same side of the row", "slab's_band_edges_from_the_vacuum_eV": {"r²SCAN+rVV10": {"highest_filled": -4.92, "lowest_empty": -3.38}, "HSE06-D3(BJ)": {"highest_filled": -5.22, "lowest_empty": -3.23}}}, "HfO₂": {"is": "amorphous HfO₂ with 6.7 OH per nm²", "note": "This is one patch of 1.2 nm² of one glass, whose sites differ from each other and from other patches'.", "slab's_band_edges_from_the_vacuum_eV": {"r²SCAN+rVV10": {"highest_filled": -5.69, "lowest_empty": -1.4}, "HSE06-D3(BJ)": {"highest_filled": -6.39, "lowest_empty": -1.07}}}}, "precursor_on_the_clean_surfaces": {"hydroxylated Si": {"cell": "1.18 nm², 84 atoms before the gas, 2×2 k-points and 540 eV", "whole_molecule": {"held_by": "1 bond between its Mo and the face's O, 1 hydrogen bond between its O and the face's H and 1 hydrogen bond between its Cl and the face's H", "shortest_distances_Å": {"its Mo to the face's O": 2.26, "its O to the face's H": 1.91, "its Cl to the face's H": 2.51}, "its_most_stretched_bond": "Mo–Cl, by 3%", "binding_energy_eV": {"r²SCAN+rVV10": -0.95, "rev-vdW-DF2": -0.83, "optB88-vdW": -0.98, "HSE06-D3(BJ)": -1.05, "spread": "0.22 eV (23%)"}, "vibrations": "calculated", "desorption": {"log10_prefactor_per_second_at_400_C": 17.8, "log10_rate_constant_per_second": {"r²SCAN+rVV10": [10.0, 11.8, 12.8], "rev-vdW-DF2": [11.1, 12.7, "at once"], "optB88-vdW": [9.7, 11.5, 12.7], "HSE06-D3(BJ)": [9.0, 11.0, 12.2], "spread": [2.1, 1.7, null]}}}, "fastest_reaction_by_r²SCAN+rVV10_at_400_C": {"equation": "O–H* + MoO₂Cl₂ → O–MoO₂Cl* + HCl", "sort": "exchange of its Cl with the face's O–H", "lengths_at_its_top_Å": {"O–H, parting": 1.38, "H–Cl, forming": 1.42, "Mo–O, forming": 2.01}, "barrier_eV": {"r²SCAN+rVV10": 0.7, "rev-vdW-DF2": 0.69, "optB88-vdW": 0.72, "HSE06-D3(BJ)": 0.76, "spread": "0.07 eV (10%)"}, "reaction_energy_with_the_by_product_in_the_gas_eV": {"r²SCAN+rVV10": -0.21, "rev-vdW-DF2": -0.16, "optB88-vdW": -0.27, "HSE06-D3(BJ)": -0.34, "spread": "0.18 eV (86%)"}, "desorption_barrier_of_the_by_product_eV": {"r²SCAN+rVV10": 0.15, "rev-vdW-DF2": 0.09, "optB88-vdW": 0.14, "HSE06-D3(BJ)": 0.11, "spread": "0.06 eV (40%)"}, "vibrations": "calculated", "log10_prefactor_per_second_at_400_C": 12.9}, "log10_rate_of_the_fastest_reaction_per_site_per_second": {"r²SCAN+rVV10": [1.6, 1.0, 0.7], "rev-vdW-DF2": [0.5, 0.2, 0.0], "optB88-vdW": [1.7, 1.1, 0.8], "HSE06-D3(BJ)": [2.0, 1.3, 1.0], "spread": [1.5, 1.1, 1.0]}, "other_reactions": [{"equation": "Si–H* + MoO₂Cl₂ → Si–(MoO₂Cl₂·H)*", "r²SCAN+rVV10": {"reaction_energy_eV": -0.83}, "notes_on_the_results": {"doubts": ["At 400 °C its product mostly falls back."]}}, {"equation": "O–H* + MoO₂Cl₂ → O–MoOCl₂(OH)*", "doubts": ["Some of these results are doubtful; see the notes after them."], "r²SCAN+rVV10": {"reaction_energy_eV": -0.91}, "notes_on_the_results": {"doubts": ["At 400 °C its product mostly falls back.", "Its saddle is DFT's version of a proposed path's top, and wasn't joined to the reactants and the product, so a higher one may lie on the way."]}}, {"equation": "MoO₂Cl₂ → MoOCl₂(H)* + O*, with what it took from the face in brackets", "r²SCAN+rVV10": {"reaction_energy_eV": -2.15}, "notes_on_the_results": {"doubts": ["Bonds other than its own changed too, and the energies include that."]}}]}, "HfO₂": {"cell": "1.19 nm², 105 atoms before the gas, 1×1 k-points and 540 eV", "doubts": ["Some of these results are doubtful; see the notes after them."], "whole_molecule": {"held_by": "2 bonds between its Mo and the face's O, 1 bond between its O and the face's Hf, 1 hydrogen bond between its Cl and the face's H and 1 hydrogen bond between its O and the face's H", "shortest_distances_Å": {"its Mo to the face's O": 2.07, "its O to the face's Hf": 2.21, "its Cl to the face's H": 2.14}, "its_most_stretched_bond": "Mo–Cl, by 9%", "bader_charge_of_the_bound_molecule_e": -0.22, "binding_energy_eV": {"r²SCAN+rVV10": -1.92, "rev-vdW-DF2": -1.5, "optB88-vdW": -1.7, "HSE06-D3(BJ)": -1.88, "ωB97M-V": -1.86, "spread": "0.42 eV (22%)"}, "vibrations": "calculated", "desorption": {"log10_prefactor_per_second_at_400_C": 18.1, "log10_rate_constant_per_second": {"r²SCAN+rVV10": [0.8, 4.7, 7.1], "rev-vdW-DF2": [4.8, 7.8, 9.7], "optB88-vdW": [3.0, 6.4, 8.5], "HSE06-D3(BJ)": [1.3, 5.0, 7.4], "ωB97M-V": [1.4, 5.1, 7.5], "spread": [4.0, 3.1, 2.6]}}}, "fastest_reaction_by_r²SCAN+rVV10_at_400_C": {"equation": "O–H* + MoO₂Cl₂ → O–MoO₂Cl* + HCl", "doubts": ["Some of these results are doubtful; see the notes after them."], "sort": "exchange of its Cl with the face's O–H", "lengths_at_its_top_Å": {"O–H, parting": 1.37, "H–Cl, forming": 1.44, "Mo–O, forming": 1.89}, "barrier_eV": {"r²SCAN+rVV10": 0.59, "rev-vdW-DF2": 0.48, "optB88-vdW": 0.54, "HSE06-D3(BJ)": 0.46, "ωB97M-V": 0.71, "spread": "0.25 eV (42%)"}, "reaction_energy_with_the_by_product_in_the_gas_eV": {"r²SCAN+rVV10": -1.02, "rev-vdW-DF2": -0.77, "optB88-vdW": -0.89, "HSE06-D3(BJ)": -1.1, "ωB97M-V": -1.01, "spread": "0.33 eV (32%)"}, "the_same_with_the_product_settled_to_a_lower_form_which_the_rates_do_not_use_eV": {"r²SCAN+rVV10": -1.22, "rev-vdW-DF2": -0.93, "optB88-vdW": -1.05, "HSE06-D3(BJ)": -1.31, "ωB97M-V": -1.21, "spread": "0.38 eV (31%)"}, "desorption_barrier_of_the_by_product_eV": {"r²SCAN+rVV10": 0.36, "rev-vdW-DF2": 0.33, "optB88-vdW": 0.36, "HSE06-D3(BJ)": 0.38, "ωB97M-V": 0.28, "spread": "0.10 eV (28%)"}, "vibrations": "calculated", "log10_prefactor_per_second_at_400_C": 12.4, "notes_on_the_results": {"doubts": ["An approximate top stands in for its transition state, so its rate is rough.", "Its top is a saddle that a separate search of ours found, and wasn't converged again here."]}}, "log10_rate_of_the_fastest_reaction_per_site_per_second": {"r²SCAN+rVV10": [4.2, 4.2, 4.1], "rev-vdW-DF2": [4.2, 4.2, 4.0], "optB88-vdW": [4.2, 4.2, 4.1], "HSE06-D3(BJ)": [4.2, 4.2, 4.1], "ωB97M-V": [4.2, 4.2, 4.1], "spread": [0.0, 0.0, 0.1]}, "other_reactions": [{"equation": "MoO₂Cl₂ → MoO₂Cl* + Cl*", "doubts": ["Some of these results are doubtful; see the notes after them."], "r²SCAN+rVV10": {"reaction_energy_eV": -1.87}, "notes_on_the_results": {"doubts": ["At 400 °C its product mostly falls back.", "One of its bonds parts where no saddle was located, so its saddle is that of another stage.", "Its saddle is very loose, or another motion's."]}}, {"equation": "O–H* + MoO₂Cl₂ → O–MoOCl₂(OH)*", "doubts": ["Some of these results are doubtful; see the notes after them."], "r²SCAN+rVV10": {"reaction_energy_eV": -1.96}, "notes_on_the_results": {"doubts": ["At 400 °C its product mostly falls back.", "Its reaction energy is that of a lower form of the product, to which no way was calculated."]}}], "notes_on_the_results": {"doubts": ["D3's coefficients for Mo switch near these structures, by a step of about 0.09 eV for each such atom, so HSE06-D3(BJ)'s values are less sure."]}}}, "inhibitor_on_the_clean_surfaces": {"hydroxylated Si": {"cell": "1.18 nm², 84 atoms before the gas, 2×2 k-points and 540 eV", "whole_molecule": {"held_by": "1 hydrogen bond between its N and the face's H", "shortest_distances_Å": {"its N to the face's H": 1.6}, "binding_energy_eV": {"r²SCAN+rVV10": -0.82, "rev-vdW-DF2": -0.81, "optB88-vdW": -0.96, "HSE06-D3(BJ)": -0.84, "ωB97M-V": -0.78, "spread": "0.18 eV (22%)"}, "vibrations": "calculated", "desorption": {"log10_prefactor_per_second_at_400_C": 17.7, "log10_rate_constant_per_second": {"r²SCAN+rVV10": [10.9, 12.5, "at once"], "rev-vdW-DF2": [10.9, 12.5, "at once"], "optB88-vdW": [9.5, 11.4, 12.5], "HSE06-D3(BJ)": [10.6, 12.2, 13.2], "ωB97M-V": [11.2, 12.7, "at once"], "spread": [1.7, 1.3, null]}}}, "fastest_reaction_by_r²SCAN+rVV10_at_400_C": {"equation": "O–H* + SiMe₃(NMe₂) → O–SiMe₃* + HNMe₂", "sort": "exchange of its NMe₂ with the face's O–H", "lengths_at_its_top_Å": {"O–H, parting": 1.76, "H–N, forming": 1.03, "Si–O, forming": 2.25}, "barrier_eV": {"r²SCAN+rVV10": 0.54, "rev-vdW-DF2": 0.55, "optB88-vdW": 0.54, "HSE06-D3(BJ)": 0.6, "ωB97M-V": 0.49, "spread": "0.11 eV (20%)"}, "top_eV": {"r²SCAN+rVV10": -0.28, "rev-vdW-DF2": -0.26, "optB88-vdW": -0.42, "HSE06-D3(BJ)": -0.25, "ωB97M-V": -0.29, "spread": "0.17 eV (61%)"}, "reaction_energy_with_the_by_product_in_the_gas_eV": {"r²SCAN+rVV10": -0.95, "rev-vdW-DF2": -0.91, "optB88-vdW": -1.02, "HSE06-D3(BJ)": -1.03, "ωB97M-V": -0.99, "spread": "0.12 eV (13%)"}, "desorption_barrier_of_the_by_product_eV": {"r²SCAN+rVV10": 0.32, "rev-vdW-DF2": 0.31, "optB88-vdW": 0.42, "HSE06-D3(BJ)": 0.34, "ωB97M-V": 0.34, "spread": "0.11 eV (34%)"}, "vibrations": "calculated", "log10_prefactor_per_second_at_400_C": 11.4}, "log10_rate_of_the_fastest_reaction_per_site_per_second": {"r²SCAN+rVV10": [-0.1, -0.4, -0.5], "rev-vdW-DF2": [-0.3, -0.5, -0.6], "optB88-vdW": [1.3, 0.7, 0.3], "HSE06-D3(BJ)": [-0.4, -0.6, -0.7], "ωB97M-V": [0.0, -0.3, -0.5], "spread": [1.7, 1.3, 1.0]}, "other_reactions": [{"equation": "Si–H* + SiMe₃(NMe₂) → Si–SiMe₃* + HNMe₂", "r²SCAN+rVV10": {"top_eV": 0.68, "reaction_energy_with_the_by_product_in_the_gas_eV": 0.09}}]}, "HfO₂": {"cell": "1.19 nm², 105 atoms before the gas, 1×1 k-points and 540 eV", "whole_molecule": {"held_by": "1 bond between its N and the face's Hf", "shortest_distances_Å": {"its N to the face's Hf": 2.73}, "its_most_stretched_bond": "Si–N, by 4%", "bader_charge_of_the_bound_molecule_e": 0.02, "binding_energy_eV": {"r²SCAN+rVV10": -1.17, "rev-vdW-DF2": -0.89, "optB88-vdW": -1.18, "HSE06-D3(BJ)": -1.27, "ωB97M-V": -1.31, "spread": "0.42 eV (36%)"}, "vibrations": "calculated", "desorption": {"log10_prefactor_per_second_at_400_C": 19.1, "log10_rate_constant_per_second": {"r²SCAN+rVV10": [9.3, 11.5, 12.9], "rev-vdW-DF2": [12.1, "at once", "at once"], "optB88-vdW": [9.3, 11.5, 12.8], "HSE06-D3(BJ)": [8.4, 10.8, 12.3], "ωB97M-V": [8.0, 10.5, 12.0], "spread": [4.1, null, null]}}}, "fastest_reaction_by_r²SCAN+rVV10_at_400_C": {"equation": "O–H* + SiMe₃(NMe₂) → O–SiMe₃* + HNMe₂", "sort": "exchange of its NMe₂ with the face's O–H", "lengths_at_its_top_Å": {"O–H, parting": 1.67, "H–N, forming": 1.04, "Si–O, forming": 1.85}, "barrier_eV": {"r²SCAN+rVV10": 0.76, "rev-vdW-DF2": 0.59, "optB88-vdW": 0.73, "HSE06-D3(BJ)": 0.84, "ωB97M-V": 0.98, "spread": "0.39 eV (51%)"}, "top_eV": {"r²SCAN+rVV10": -0.41, "rev-vdW-DF2": -0.29, "optB88-vdW": -0.45, "HSE06-D3(BJ)": -0.43, "ωB97M-V": -0.33, "spread": "0.16 eV (39%)"}, "reaction_energy_with_the_by_product_in_the_gas_eV": {"r²SCAN+rVV10": -0.96, "rev-vdW-DF2": -0.85, "optB88-vdW": -0.94, "HSE06-D3(BJ)": -1.02, "ωB97M-V": -0.95, "spread": "0.17 eV (18%)"}, "desorption_barrier_of_the_by_product_eV": {"r²SCAN+rVV10": 0.95, "rev-vdW-DF2": 0.84, "optB88-vdW": 1.01, "HSE06-D3(BJ)": 0.97, "ωB97M-V": 0.93, "spread": "0.17 eV (18%)"}, "vibrations": "calculated", "log10_prefactor_per_second_at_400_C": 11.7}, "log10_rate_of_the_fastest_reaction_per_site_per_second": {"r²SCAN+rVV10": [0.4, -0.3, -0.6], "rev-vdW-DF2": [-0.8, -1.1, -1.4], "optB88-vdW": [0.7, 0.0, -0.4], "HSE06-D3(BJ)": [0.5, -0.1, -0.5], "ωB97M-V": [-0.4, -0.9, -1.1], "spread": [1.5, 1.1, 1.0]}, "other_reactions": [{"equation": "SiMe₃(NMe₂) → SiMe₃* + NMe₂*, with further changes of bonds", "doubts": ["Some of these results are doubtful; see the notes after them."], "r²SCAN+rVV10": {"top_eV": 0.26, "reaction_energy_eV": -1.41}, "notes_on_the_results": {"doubts": ["Bonds other than its own changed too, and the energies include that.", "Its reaction energy is that of a lower form of the product, to which no way was calculated."]}}]}}, "inhibitor_layers": {"hydroxylated Si": {"form": "a layer of SiC₃H₉ from SiMe₃(NMe₂), held by Si–O bonds, in place of some of the face's H (SiMe₃(NMe₂) + H* → SiC₃H₉* + C₂H₇N)", "molecules_in_the_cell": 4, "molecules_per_nm2": 3.4, "height_Å": 3.6, "bonds_to_the_face": {"Si–O": {"for_each_molecule": 1.0, "mean_Å": 1.66}}, "share_of_the_face_hidden_from_above": 0.88, "widest_opening_from_above_Å": 1.7, "widest_opening_with_one_missing_Å": 4.4, "energy_of_adding_the_first_eV": {"r²SCAN+rVV10": -0.95, "rev-vdW-DF2": -0.91, "optB88-vdW": -1.02, "HSE06-D3(BJ)": -1.03, "ωB97M-V": -0.99, "spread": "0.12 eV (13%)"}}, "HfO₂": {"height_Å": 3.5, "bonds_to_the_face": {"Si–O": {"for_each_molecule": 1.0, "mean_Å": 1.66}}, "share_of_the_face_hidden_from_above": 0.76, "widest_opening_from_above_Å": 3.5, "widest_opening_with_one_missing_Å": 5.1, "face's_protons_left_in_the_cell": {"O–H": 5}, "energy_of_adding_the_first_eV": {"r²SCAN+rVV10": -1.02, "rev-vdW-DF2": -0.89, "optB88-vdW": -1.01, "HSE06-D3(BJ)": -1.08, "ωB97M-V": -1.03, "spread": "0.19 eV (19%)"}, "loss_by_heat": {"equation": "C₃H₉OSi* + H* → C₃H₁₀OSi", "top_eV": {"r²SCAN+rVV10": 0.8, "rev-vdW-DF2": 0.73, "optB88-vdW": 0.74, "HSE06-D3(BJ)": 0.8, "ωB97M-V": 0.88, "spread": "0.15 eV (19%)"}, "note": "In r²SCAN+rVV10 its top is crossed far faster than this, and the rate is set by the escape of what leaves.", "reaction_energy_with_the_by_product_adsorbed_eV": {"r²SCAN+rVV10": 0.79, "rev-vdW-DF2": 0.72, "optB88-vdW": 0.72, "HSE06-D3(BJ)": 0.78, "ωB97M-V": 0.82, "spread": "0.10 eV (13%)"}, "reaction_energy_with_the_by_product_in_the_gas_eV": {"r²SCAN+rVV10": 2.28, "rev-vdW-DF2": 2.02, "optB88-vdW": 2.25, "HSE06-D3(BJ)": 2.31, "ωB97M-V": 2.36, "spread": "0.34 eV (15%)"}, "vibrations": "calculated", "log10_rate_per_molecule_per_second": {"r²SCAN+rVV10": [-2.8, 1.8, 4.7], "rev-vdW-DF2": [-0.3, 3.8, 6.3], "optB88-vdW": [2.0, 4.9], "HSE06-D3(BJ)": [-3.1, 1.6, 4.5], "ωB97M-V": [-3.6, 1.2, 4.2]}}, "loss_by_H₂": {"equation": "C₃H₉OSi* + H₂ → C₃H₁₀OSi + H*", "top_eV": {"r²SCAN+rVV10": 1.52, "rev-vdW-DF2": 1.53, "optB88-vdW": 1.58, "HSE06-D3(BJ)": 1.52, "ωB97M-V": 1.61, "spread": "0.09 eV (6%)"}, "reaction_energy_with_the_by_product_in_the_gas_eV": {"r²SCAN+rVV10": 2.01, "rev-vdW-DF2": 1.93, "optB88-vdW": 2.15, "HSE06-D3(BJ)": 1.98, "ωB97M-V": 1.98, "spread": "0.22 eV (11%)"}, "vibrations": "calculated", "log10_rate_per_molecule_per_second": {"r²SCAN+rVV10": [-12.2, -8.9, -6.7], "rev-vdW-DF2": [-12.3, -8.9, -6.8], "optB88-vdW": [-12.9, -9.3, -7.1], "HSE06-D3(BJ)": [-12.2, -8.8, -6.7], "ωB97M-V": [-13.1, -9.6, -7.3], "spread": [0.9, 0.8, 0.6]}}}}, "precursor_on_a_full_layer": {"hydroxylated Si": {"cell": "1.18 nm², with 132 atoms in the slab and its layer, 2×2 k-points and a cutoff of 540 eV", "not_searched": ["The layer leaves no site for exchange of its Cl with the face's O–H.", "The clean face's reaction MoO₂Cl₂ → MoOCl₂(H)* + O*, with what it took from the face in brackets wasn't searched here.", "The clean face's reaction O–H* + MoO₂Cl₂ → O–MoOCl₂(OH)* wasn't searched here.", "The clean face's reaction Si–H* + MoO₂Cl₂ → Si–(MoO₂Cl₂·H)* wasn't searched here."], "whole_molecule": {"held_by": "no bond or hydrogen bond, going by distances", "shortest_distances_Å": {"its Mo to an inhibitor's H": 3.25}, "height_of_its_Mo_above_the_undisturbed_layer's_highest_heavy_atom_Å": 2.1, "binding_energy_eV": {"r²SCAN+rVV10": -0.33, "rev-vdW-DF2": -0.29, "optB88-vdW": -0.44, "HSE06-D3(BJ)": -0.41, "spread": "0.15 eV (45%)"}, "vibrations": "estimated", "desorption": {"log10_rate_constant_per_second": {"r²SCAN+rVV10": ["at once", "at once", "at once"], "rev-vdW-DF2": ["at once", "at once", "at once"], "optB88-vdW": ["at once", "at once", "at once"], "HSE06-D3(BJ)": ["at once", "at once", "at once"]}}}, "fastest_reaction_by_r²SCAN+rVV10_at_400_C": {"equation": "O–[C₃H₉Si]* + MoO₂Cl₂ → O–MoOCl₂(O[C₃H₉Si])*, where the inhibitor's group is in square brackets", "doubts": ["Some of these results are doubtful; see the notes after them."], "sort": "an attack across the Si–O bond that anchors the inhibitor", "lengths_at_its_top_Å": {"Si–O, parting": 2.93, "Si–O, forming": 1.69, "Mo–O, forming": 2.98}, "barrier_eV": {"r²SCAN+rVV10": 2.35, "rev-vdW-DF2": 2.43, "optB88-vdW": 2.36, "HSE06-D3(BJ)": 2.65, "spread": "0.30 eV (13%)"}, "top_eV": {"r²SCAN+rVV10": 2.01, "rev-vdW-DF2": 2.15, "optB88-vdW": 1.92, "HSE06-D3(BJ)": 2.23, "spread": "0.31 eV (15%)"}, "vibrations": "estimated", "log10_prefactor_per_second_at_400_C": 11.8, "notes_on_the_results": {"doubts": ["By r²SCAN+rVV10 at 400 °C its product mostly falls back, so its rate rests on the assumed further step, and would be higher if that is quicker."]}}, "log10_rate_of_the_fastest_reaction_per_site_per_second": {"r²SCAN+rVV10": [-20.4, -17.3, -16.7], "rev-vdW-DF2": [-21.7, -18.6, -17.7], "optB88-vdW": [-19.5, -17.3, -16.8], "HSE06-D3(BJ)": [-22.5, -18.0, -17.0], "spread": [3.0, 1.3, 1.0]}}, "HfO₂": {"note": "These take the layer as given, though r²SCAN+rVV10 doesn't show it to stay at 400 or 550 °C.", "cell": "1.19 nm², with 141 atoms in the slab and its layer, 1×1 k-points and a cutoff of 540 eV", "not_searched": ["The clean face's reaction O–H* + MoO₂Cl₂ → O–MoOCl₂(OH)* wasn't searched here."], "whole_molecule": {"held_by": "bonding of its Mo to the face's O and hydrogen bonding of its O to the face's H", "shortest_distances_Å": {"its O to the face's H": 1.75, "its Mo to the face's O": 2.07}, "height_of_its_Mo_above_the_undisturbed_layer's_highest_heavy_atom_Å": -3.2, "bader_charge_of_the_bound_molecule_e": -0.25, "binding_energy_eV": {"r²SCAN+rVV10": -1.19, "rev-vdW-DF2": -0.83, "optB88-vdW": -1.09, "HSE06-D3(BJ)": -1.43, "spread": "0.60 eV (50%)"}, "vibrations": "estimated", "desorption": {"log10_prefactor_per_second_at_400_C": 17.8, "log10_rate_constant_per_second": {"r²SCAN+rVV10": [6.8, 9.2, 10.8], "rev-vdW-DF2": [10.3, 12.0, 13.0], "optB88-vdW": [7.7, 10.0, 11.4], "HSE06-D3(BJ)": [4.5, 7.5, 9.4], "spread": [5.8, 4.5, 3.6]}}}, "fastest_reaction_by_r²SCAN+rVV10_at_400_C": {"equation": "O–H* + MoO₂Cl₂ → O–MoO₂Cl* + HCl", "doubts": ["Some of these results are doubtful; see the notes after them."], "sort": "exchange of its Cl with the face's O–H", "lengths_at_its_top_Å": {"O–H, parting": 2.22, "H–Cl, forming": 1.3, "Mo–O, forming": 1.89}, "barrier_eV": {"r²SCAN+rVV10": 0.88, "rev-vdW-DF2": 0.82, "optB88-vdW": 0.8, "HSE06-D3(BJ)": 0.85, "spread": "0.08 eV (9%)"}, "top_eV": {"r²SCAN+rVV10": -0.32, "rev-vdW-DF2": -0.01, "optB88-vdW": -0.29, "HSE06-D3(BJ)": -0.58, "spread": "0.57 eV (178%)"}, "reaction_energy_with_the_by_product_in_the_gas_eV": {"r²SCAN+rVV10": -0.33, "rev-vdW-DF2": -0.16, "optB88-vdW": -0.36, "HSE06-D3(BJ)": -0.64, "spread": "0.48 eV (145%)"}, "vibrations": "calculated and from the clean face and estimated", "log10_prefactor_per_second_at_400_C": 13.2, "notes_on_the_results": {"doubts": ["Its saddle wasn't followed down to the reactants and the products.", "In the learned potential its products didn't keep the equation's bonds while they lay together on the surface, so only their energy apart is given.", "Other bonds changed too, or an inhibitor was pushed up, and the energies include that."]}}, "log10_rate_of_the_fastest_reaction_per_site_per_second": {"r²SCAN+rVV10": [2.2, 1.5, 1.2], "rev-vdW-DF2": [-0.8, -0.8, -0.7], "optB88-vdW": [1.9, 1.3, 1.0], "HSE06-D3(BJ)": [4.0, 3.4, 2.7], "spread": [4.8, 4.2, 3.4]}, "other_reactions": [{"equation": "MoO₂Cl₂ → MoO₂Cl* + Cl*", "doubts": ["Some of these results are doubtful; see the notes after them."], "r²SCAN+rVV10": {"top_eV": 0.03}, "notes_on_the_results": {"doubts": ["At 400 °C its product mostly falls back.", "Other bonds changed too, or an inhibitor was pushed up, and the energies include that."]}}, {"equation": "O–[C₃H₉Si]* + MoO₂Cl₂ → O–MoOCl₂(O[C₃H₉Si])*, where the inhibitor's group is in square brackets", "doubts": ["Some of these results are doubtful; see the notes after them."], "r²SCAN+rVV10": {"top_eV": 0.26}, "notes_on_the_results": {"doubts": ["At 400 °C its product mostly falls back.", "Its saddle wasn't followed down to the reactants and the products."]}}]}}, "precursor_on_a_layer_with_one_molecule_missing": {"hydroxylated Si": {"cell": "1.18 nm², with 120 atoms in the slab and its layer, 2×2 k-points and a cutoff of 540 eV", "not_searched": ["The clean face's reaction MoO₂Cl₂ → MoOCl₂(H)* + O*, with what it took from the face in brackets wasn't searched here.", "The clean face's reaction O–H* + MoO₂Cl₂ → O–MoOCl₂(OH)* wasn't searched here.", "The clean face's reaction Si–H* + MoO₂Cl₂ → Si–(MoO₂Cl₂·H)* wasn't searched here."], "whole_molecule": {"held_by": "bonding of its Mo to the face's O", "shortest_distances_Å": {"its Mo to the face's O": 2.31}, "height_of_its_Mo_above_the_undisturbed_layer's_highest_heavy_atom_Å": -1.1, "binding_energy_eV": {"r²SCAN+rVV10": -0.82, "rev-vdW-DF2": -0.66, "optB88-vdW": -0.89, "HSE06-D3(BJ)": -0.93, "spread": "0.27 eV (33%)"}, "vibrations": "estimated", "desorption": {"log10_prefactor_per_second_at_400_C": 18.1, "log10_rate_constant_per_second": {"r²SCAN+rVV10": [10.3, 12.0, 13.1], "rev-vdW-DF2": [11.9, "at once", "at once"], "optB88-vdW": [9.6, 11.5, 12.7], "HSE06-D3(BJ)": [9.3, 11.2, 12.5], "spread": [2.6, null, null]}}}, "fastest_reaction_by_r²SCAN+rVV10_at_400_C": {"equation": "O–H* + MoO₂Cl₂ → O–MoO₂Cl* + HCl", "doubts": ["Some of these results are doubtful; see the notes after them."], "sort": "exchange of its Cl with the face's O–H", "lengths_at_its_top_Å": {"O–H, parting": 1.48, "H–Cl, forming": 1.4, "Mo–O, forming": 2.0}, "barrier_eV": {"r²SCAN+rVV10": 0.89, "rev-vdW-DF2": 0.83, "optB88-vdW": 0.86, "HSE06-D3(BJ)": 0.9, "spread": "0.07 eV (8%)"}, "top_eV": {"r²SCAN+rVV10": 0.07, "rev-vdW-DF2": 0.17, "optB88-vdW": -0.03, "HSE06-D3(BJ)": -0.03, "spread": "0.20 eV"}, "reaction_energy_with_the_by_product_in_the_gas_eV": {"r²SCAN+rVV10": -0.32, "rev-vdW-DF2": -0.31, "optB88-vdW": -0.48, "HSE06-D3(BJ)": -0.55, "spread": "0.24 eV (75%)"}, "vibrations": "calculated and from the clean face and estimated", "log10_prefactor_per_second_at_400_C": 13.2, "notes_on_the_results": {"doubts": ["Its saddle wasn't followed down to the reactants and the products.", "In the learned potential its products didn't keep the equation's bonds while they lay together on the surface, so only their energy apart is given."]}}, "log10_rate_of_the_fastest_reaction_per_site_per_second": {"r²SCAN+rVV10": [-1.5, -1.4, -1.3], "rev-vdW-DF2": [-2.4, -2.1, -1.9], "optB88-vdW": [-0.5, -0.6, -0.6], "HSE06-D3(BJ)": [-0.5, -0.6, -0.7], "spread": [1.9, 1.5, 1.3]}, "other_reactions": [{"equation": "O–[C₃H₉Si]* + MoO₂Cl₂ → O–MoOCl₂(O[C₃H₉Si])*, where the inhibitor's group is in square brackets", "r²SCAN+rVV10": {"top_eV": 0.76, "reaction_energy_eV": -0.64}, "notes_on_the_results": {"doubts": ["At 400 °C its product mostly falls back."]}}]}, "HfO₂": {"note": "These take the layer as given, though r²SCAN+rVV10 doesn't show it to stay at 400 or 550 °C.", "cell": "1.19 nm², with 129 atoms in the slab and its layer, 1×1 k-points and a cutoff of 540 eV", "doubts": ["Some of these results are doubtful; see the notes after them."], "not_searched": ["The clean face's reaction O–H* + MoO₂Cl₂ → O–MoOCl₂(OH)* wasn't searched here."], "whole_molecule": {"held_by": "bonding of its Mo to the face's O, bonding of its O to the face's Hf and hydrogen bonding of its Cl to the face's H", "shortest_distances_Å": {"its Mo to the face's O": 2.08, "its O to the face's Hf": 2.37}, "height_of_its_Mo_above_the_undisturbed_layer's_highest_heavy_atom_Å": -3.4, "bader_charge_of_the_bound_molecule_e": -0.22, "binding_energy_eV": {"r²SCAN+rVV10": -1.61, "rev-vdW-DF2": -1.21, "optB88-vdW": -1.47, "HSE06-D3(BJ)": -1.74, "spread": "0.53 eV (33%)"}, "vibrations": "estimated", "desorption": {"log10_prefactor_per_second_at_400_C": 18.7, "log10_rate_constant_per_second": {"r²SCAN+rVV10": [3.4, 6.8, 9.0], "rev-vdW-DF2": [7.2, 9.8, 11.4], "optB88-vdW": [4.7, 7.8, 9.8], "HSE06-D3(BJ)": [2.1, 5.8, 8.1], "spread": [5.1, 4.0, 3.3]}}}, "fastest_reaction_by_r²SCAN+rVV10_at_400_C": {"equation": "O–H* + MoO₂Cl₂ → O–MoO₂Cl* + HCl", "sort": "exchange of its Cl with the face's O–H", "lengths_at_its_top_Å": {"O–H, parting": 1.11, "H–Cl, forming": 1.7, "Mo–O, forming": 1.92}, "barrier_eV": {"r²SCAN+rVV10": 0.75, "rev-vdW-DF2": 0.68, "optB88-vdW": 0.69, "HSE06-D3(BJ)": 0.73, "spread": "0.07 eV (9%)"}, "top_eV": {"r²SCAN+rVV10": -0.85, "rev-vdW-DF2": -0.54, "optB88-vdW": -0.78, "HSE06-D3(BJ)": -1.02, "spread": "0.48 eV (56%)"}, "reaction_energy_with_the_by_product_in_the_gas_eV": {"r²SCAN+rVV10": -0.74, "rev-vdW-DF2": -0.57, "optB88-vdW": -0.72, "HSE06-D3(BJ)": -0.94, "spread": "0.37 eV (50%)"}, "desorption_barrier_of_the_by_product_eV": {"r²SCAN+rVV10": 0.41, "rev-vdW-DF2": 0.37, "optB88-vdW": 0.47, "HSE06-D3(BJ)": 0.44, "spread": "0.10 eV (24%)"}, "vibrations": "calculated and from the clean face and estimated", "log10_prefactor_per_second_at_400_C": 13.2}, "log10_rate_of_the_fastest_reaction_per_site_per_second": {"r²SCAN+rVV10": [4.2, 4.1, 3.6], "rev-vdW-DF2": [3.6, 2.5, 1.8], "optB88-vdW": [4.2, 3.9, 3.2], "HSE06-D3(BJ)": [4.2, 4.2, 4.0], "spread": [0.6, 1.7, 2.2]}, "other_reactions": [{"equation": "MoO₂Cl₂ → MoO₂Cl* + Cl*", "doubts": ["Some of these results are doubtful; see the notes after them."], "notes_on_the_results": {"doubts": ["Its top is a constrained structure, and no saddle.", "At 400 °C its product mostly falls back.", "No top was located before its product, and none is given. A constrained structure beyond that product stands in for one in its rates, which would be about the same without it.", "Other bonds changed too, or an inhibitor was pushed up, and the energies include that."]}}, {"equation": "O–[C₃H₉Si]* + MoO₂Cl₂ → O–MoOCl₂(O[C₃H₉Si])*, where the inhibitor's group is in square brackets", "r²SCAN+rVV10": {"top_eV": 0.53, "reaction_energy_eV": -1.46}}], "notes_on_the_results": {"doubts": ["D3's coefficients for Mo switch near these structures, by a step of about 0.12 eV for each such atom, so HSE06-D3(BJ)'s values are less sure."]}}}, "comparison": {"about": "These are calculated steps on ideal slabs, and no forecast of whether or where a film grows, even where the methods agree. A rule that we built on such steps called 22 of 50 published cases of selective deposition rightly (44%), where always saying “no selectivity” gets 25. What follows comes from the same states as the rates above. The precursor's uptake is how often an empty site gains it for at least a second. Where the bound molecule stays that long, every collision is assumed to count, less any that a calculated saddle before that state turns back. Otherwise it's the collisions times the chance of its likeliest reaction that leaves its central atom there. It has a range where a product can fall back or carry that atom off, or where the whole molecule, if it ignored its neighbours, would fill most sites but leaves within a second, as the further step that uses that state up takes a second or no time. Where r²SCAN+rVV10 has a by-product leave within that second, its calculated exit is the further step, and gives no range. By our own criterion the inhibitor stays where a lone molecule takes the layer's form within 100 s at 100 Pa, and then can't return to the gas within a second. A form that loses an H to a metal, or an acidic one to a bare metallic nitride's N or a metal's adsorbed O (whose hop to the metal is assumed), stays instead unless it's over 0.2 eV uphill in free energy, with that H adsorbed or gone as H₂ at 0.1 Pa, and always where we lack the H's energy. The layer is then taken to be complete, unless heat removes one of its molecules, or takes one over the top of a scission on a metal (other than a β hydrogen's), within a second, which may only thin it, and the precursor then has no rate. Nor has it where a form that wouldn't last crosses such a top, or loses one of two fragments other than H, sooner than it returns to the gas. Otherwise, where no form stays the surface is taken to be clean, though a few molecules may still break there, and where only another form does, whose layer wasn't calculated, the precursor has no rate. A layer is full by our own cut-off on what a further molecule gains, and a missing molecule's site is as it was before the inhibitor came. Further bonds, cross-links and reactions of a molecule's leftover ligands are left out, and only a few sorts of loss were searched. A form that has given off a by-product is assumed not to return, though on a hydroxylated oxide it might, by taking a neighbouring OH's proton.", "the_inhibitor's_fate": {"hydroxylated Si": {"note": "These leave out its decomposition, which has no calculated rate.", "r²SCAN+rVV10": ["stays", "stays", "stays"], "rev-vdW-DF2": ["stays", "stays", "stays"], "optB88-vdW": ["stays", "stays", "stays"], "HSE06-D3(BJ)": ["stays", "stays", "stays"], "ωB97M-V": ["stays", "stays", "stays"]}, "HfO₂": {"r²SCAN+rVV10": ["stays", "thins or decomposes", "thins or decomposes"], "rev-vdW-DF2": ["stays", "thins or decomposes", "thins or decomposes"], "optB88-vdW": ["stays", "thins or decomposes", "thins or decomposes"], "HSE06-D3(BJ)": ["stays", "thins or decomposes", "thins or decomposes"], "ωB97M-V": ["stays", "thins or decomposes", "thins or decomposes"]}}, "log10_of_the_precursor's_uptake_on_hydroxylated Si_over_that_on_HfO₂": {"without the inhibitor": {"r²SCAN+rVV10": [-2.6, -3.2, -3.5], "rev-vdW-DF2": [-3.7, -4.0, -4.0], "optB88-vdW": [-2.5, -3.1, -3.3], "HSE06-D3(BJ)": [-2.2, -2.8, -3.2], "spread": [1.5, 1.2, 0.8]}}, "at_400_C": {"the inhibitor": "By r²SCAN+rVV10, on hydroxylated Si the inhibitor stays, and on HfO₂ it thins or decomposes. On hydroxylated Si no rate is given for the layer's loss by heat or H₂. On HfO₂ heat removes a better-held molecule of the layer in about 10^-2 s (C₃H₉OSi* + H* → C₃H₁₀OSi, +2.3 eV). What that leaves can differ from the calculated gap.", "without the inhibitor": "By r²SCAN+rVV10, on hydroxylated Si the precursor is taken up by reacting (O–H* + MoO₂Cl₂ → O–MoO₂Cl* + HCl), at about 10^1 s⁻¹. On HfO₂ the precursor is taken up by reacting (O–H* + MoO₂Cl₂ → O–MoO₂Cl* + HCl), at very roughly 10^4 s⁻¹. On HfO₂ the top is approximate, so the rate is rough. Its calculated uptake is at least tenfold faster on HfO₂ by all 4 methods. It's over 1 s⁻¹ on both by all 4 methods."}}}